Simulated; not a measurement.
{"formula": "LaW9O28", "space_group": "P6mm", "property": "relaxed structure and formation energy", "method": {"name": "r²SCAN+U (U = 3 eV on W)", "program": "dft", "known_error": "On oxides and halides with a U in our tests, it missed measured formation enthalpies by 0.03 eV per atom and volumes by 1% on average. Its competing phases and elements may have used any of our builds. Put on one zero, their energies agreed within 0.13 meV per atom in nine of ten, but about one magnetic run in fifty ended in another state."}, "notes": ["A learned potential took the relaxation's first steps, and DFT finished it. No distortion of lower symmetry was looked for, except any that an order of spins or orbitals brings, so the crystal may be unstable against one.", "The values with spin–orbit coupling rest on a further run, with no atom moved and the spins started along c. All the others leave it out.", "The hull is built from a list of measured and predicted phases of these elements, in the same method. Most of those were relaxed by a learned potential and then loosely by DFT, which in a few left the potential's cell as it was.", "The energies of the metals with a U, and of O₂, F₂ and Cl₂, each have a shift that is fitted to measured formation enthalpies.", "The states at the Fermi level are averaged over about 0.1 eV.", "A label such as W1 counts that element's sites, in the structure's order.", "The formation energy is relative to double hcp La, W's fitted energy and O₂'s fitted energy.", "Our list of phases has no other structure of this formula, so none was compared.", "The relaxed crystal is itself among the listed phases, one from the Materials Project.", "The formation energy isn't corrected for spin–orbit coupling.", "r²SCAN+U can choose the wrong magnetic order, or give one to a crystal that really has none."], "caution": "Some of these results are doubtful; see the notes after them.", "values": {"formation_energy_eV_per_atom": -2.27, "energy_above_hull_meV_per_atom": 62, "band_gap_eV": 0.0, "states_at_fermi_level_per_eV_per_atom": 0.13, "unenhanced_sommerfeld_coefficient_mJ_per_K2_per_mol_of_atoms": 0.31, "density_g_per_cm3": 6.6, "volume_Å3_per_atom": 14.84, "magnetic_order": "ferromagnetic", "kind_of_order_is_decided_in_this_method": false, "net_moment_μB_per_formula_unit": 1.08, "band_gap_with_spin_orbit_eV": 0.0, "states_at_fermi_level_with_spin_orbit_per_eV_per_atom": 0.15, "dimensions_of_bonding": 3, "is_polar": true, "nearest_neighbours_Å": {"W–O": 1.73, "La–O": 2.04}, "neighbours": {"La": "8 O (1 at 2.04, 1 at 2.05 and 6 at 2.64 Å, the nearest two 180° apart) [distorted LaO₈ hexagonal bipyramid]", "W1 and W2": "6 O (5 at 1.73 to 1.96 and 1 at 2.35 to 2.36 Å) [WO₆ octahedron, uneven bonds, angles 80 to 101°]", "O1": "2 La at 2.04 and 2.05 Å (180° apart)", "O2 and O4": "2 W (1 at 1.73 and 1 at 2.35 to 2.36 Å) (179 to 180° apart)", "O3": "2 W at 1.96 Å (141° apart) and 1 La at 2.64 Å", "O5": "2 W at 1.87 and 1.91 Å (154° apart)"}, "shortest_distances_of_other_pairs_Å": {"W–W": 3.68, "La–W": 3.74}, "lowest_mixture_of_other_formulas": [{"formula": "WO3", "space_group": "Pbcn", "share_of_atoms": 0.618, "formation_energy_eV_per_atom": -2.2, "structure_is_from": "the Materials Project"}, {"formula": "W17O47", "space_group": "P2/m", "share_of_atoms": 0.21, "formation_energy_eV_per_atom": -2.182, "structure_is_from": "the Materials Project"}, {"formula": "La2W2O9", "space_group": "P-1", "share_of_atoms": 0.171, "formation_energy_eV_per_atom": -2.993, "structure_is_from": "the Materials Project"}], "energy_above_that_mixture_meV_per_atom": 62}, "structure": {"cell": {"a": 12.62, "c": 4.088}, "sites": [["La", "1a", 0, 0, 0.0853], ["W", "3c", 0.5, 0, 0.1058], ["W", "6e", 0.1688, 0.8312, -0.0598], ["O", "1a", 0, 0, 0.5837], ["O", "3c", 0.5, 0, 0.5288], ["O", "6d", 0.2078, 0, 0.0155], ["O", "6e", 0.1678, 0.8322, 0.5161], ["O", "12f", 0.1187, 0.4515, 0.0208]], "relaxed_in": "r²SCAN+U (U = 3 eV on W)", "before_relaxation": {"source": "a calculated one from the Materials Project", "space_group": "P6mm", "cell": {"a": 13.039, "c": 3.903}, "sites": [["La", "1a", 0, 0, 0], ["W", "3c", 0.5, 0, 0.0204], ["W", "6e", 0.1682, 0.8318, 0.0222], ["O", "1a", 0, 0, 0.5], ["O", "3c", 0.5, 0, 0.5208], ["O", "6d", 0.2096, 0, 0.0193], ["O", "6e", 0.1673, 0.8327, 0.5203], ["O", "12f", 0.119, 0.4523, 0.0208]]}}, "notes_on_the_results": {"notes": ["Through its 8 O, La shares edges with 6 W, and corners with 2 La. Through its 6 O, W1 shares corners with 6 W (W–O–W 154 to 180°). Through its 6 O, W2 shares an edge with 1 La, and corners with 6 W (W–O–W 141 to 179°).", "Without a learned potential's first steps, DFT ends in a similar structure, which isn't clearly lower.", "The magnetic order is undecided, since a rougher run with opposed spins, which are slight within the atomic spheres, ended near or below parallel spins and wasn't followed up.", "Occupations of the d shells' natural orbitals, out of 1 for each spin, with U = 3 eV on W: W1, majority 0.53, 0.38, 0.36, 0.35, 0.34 and minority 0.37, 0.36, 0.33 × 2, 0.26; W2, majority 0.39, 0.37 × 2, 0.35 × 2 and minority 0.38, 0.37, 0.35, 0.34, 0.29.", "The electrons with a U may settle in several states, and this is the lowest that a search found in this cell.", "The crystal comes out as a metal with its U, which suits insulators: a U favours moments, and an order of charges or orbitals that would open a gap can be missed."]}, "run_times": {"relaxation_and_ground_state": ["The learned potential PET-MAD, first guess at the structure, which DFT may not use (38 atoms): 13 s on 4 vCPUs (Intel Xeon).", "r²SCAN+U single point, 5 runs (38 atoms): from 54 s (24 k-points, spin-polarised) to 1.8 min (72 k-points, light settings) on 4 vCPUs (Intel Xeon), summing to 6.6 min.", "r²SCAN+U single point, 29 runs: from 21 s (38 atoms, 63 k-points, spin-polarised, light settings) to 4.3 min (76 atoms, 64 k-points, spin-polarised, light settings) on 16 vCPUs, summing to 35 min.", "r²SCAN+U search for the lowest filling of the orbitals (38 atoms, 16 k-points, spin-polarised, light settings): 8.3 min on 16 vCPUs (Intel Xeon).", "r²SCAN+U search for the lowest filling of the orbitals (38 atoms, 16 k-points, spin-polarised, light settings): 2.5 min on 4 vCPUs (Intel Xeon).", "r²SCAN+U relaxation, 4 runs (38 atoms): from 30 s (28 k-points, 8 steps) to 2.4 min (81 k-points, spin-polarised, 7 steps) on 16 vCPUs (Intel Xeon), summing to 5.9 min.", "r²SCAN+U single point, 2 runs (38 atoms, 20 k-points, spin-polarised, light settings): 1.9 to 3.8 min each on 4 vCPUs (Intel Xeon).", "r²SCAN+U single point with band energies, 2 runs (38 atoms, 192 k-points, spin-polarised): 83 s (bands at 8 k-points) and 4.0 min (bands at 66 k-points) on 16 vCPUs (Intel Xeon).", "r²SCAN+U single point with density of states (38 atoms, 63 k-points, 504-point k-mesh for the density of states, spin-polarised): 85 s on 16 vCPUs (Intel Xeon).", "r²SCAN+U+SOC single point with density of states (38 atoms, 63 k-points, 504-point k-mesh for the density of states): 2.5 min on 16 vCPUs (Intel Xeon).", "Together these used 17 vCPU-hours."]}}